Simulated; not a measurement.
{"formula": "CeAcN2I", "space_group": "P2_1/m", "property": "relaxed structure and formation energy", "method": {"name": "r²SCAN+rVV10", "program": "dft", "known_error": "On compounds with a large volume per atom in our tests, it missed measured formation enthalpies by 0.06 eV per atom and volumes by 1.7% on average."}, "notes": ["A learned potential took the relaxation's first steps, and DFT finished it. No distortion of lower symmetry was looked for, except any that an order of spins or orbitals brings, so the crystal may be unstable against one.", "The values with spin–orbit coupling rest on a further run, with no atom moved. All the others leave it out.", "The hull is built from a list of measured and predicted phases of these elements, in the same method. Most of those were relaxed by a learned potential and then loosely by DFT, which in a few left the potential's cell as it was.", "A label such as N1 counts that element's sites, in the structure's order.", "The formation energy is relative to fcc Ce, fcc Ac, N₂ molecules and solid I₂.", "Our list of phases has no other structure of this formula, so none was compared.", "Actinium has no stable isotope, so this crystal is radioactive.", "The gap in r²SCAN+rVV10 is typically 20 to 30% too narrow, by our tests."], "structure": {"cell": {"a": 7.55, "b": 4.295, "c": 8.307, "beta": 106.72}, "sites": [["Ce", "2e", 0.1305, 0.25, 0.4072], ["Ac", "2e", 0.169, 0.25, 0.9221], ["N", "2e", 0.9874, 0.25, 0.6075], ["N", "2e", 0.9971, 0.25, 0.1406], ["I", "2e", 0.5438, 0.25, 0.7401]], "relaxed_in": "r²SCAN+rVV10", "before_relaxation": {"source": "a calculated one from the Alexandria database", "space_group": "P2_1/m", "cell": {"a": 7.705, "b": 4.325, "c": 8.362, "beta": 106.83}, "sites": [["Ce", "2e", 0.1277, 0.25, 0.407], ["Ac", "2e", 0.1658, 0.25, 0.9226], ["N", "2e", 0.9883, 0.25, 0.6079], ["N", "2e", 0.9969, 0.25, 0.1403], ["I", "2e", 0.5405, 0.25, 0.7441]]}}, "values": {"formation_energy_eV_per_atom": -1.744, "energy_above_hull_meV_per_atom": 0, "cohesive_energy_eV_per_atom": 5.59, "band_gap_eV": 1.48, "gap_is_direct": false, "least_direct_gap_eV": 1.57, "density_g_per_cm3": 6.72, "volume_Å3_per_atom": 25.8, "magnetic_order": "none", "formation_energy_with_spin_orbit_eV_per_atom": -1.74, "band_gap_with_spin_orbit_eV": 1.4, "least_direct_gap_with_spin_orbit_eV": 1.49, "dimensions_of_bonding": 3, "is_polar": false, "nearest_neighbours_Å": {"Ce–N": 2.15, "Ac–N": 2.47, "Ce–I": 3.52}, "neighbours": {"Ce": "4 N (1 at 2.15, 1 at 2.23 and 2 at 2.31 Å), 3 I (1 at 3.52 and 2 at 3.73 Å), 2 Ce at 3.55 Å and 2 Ac at 3.69 Å", "Ac": "4 N (2 at 2.47, 1 at 2.52 and 1 at 2.58 Å), 3 I (1 at 3.57 and 2 at 3.70 Å) and 2 Ce at 3.69 Å", "N1": "3 Ce (1 at 2.23 and 2 at 2.31 Å) and 1 Ac at 2.58 Å", "N2": "1 Ce at 2.15 Å and 3 Ac (2 at 2.47 and 1 at 2.52 Å)", "I": "3 Ce (1 at 3.52 and 2 at 3.73 Å) and 3 Ac (1 at 3.57 and 2 at 3.70 Å)"}, "shortest_distances_of_other_pairs_Å": {"Ac–Ac": 3.83}, "lowest_mixture_of_other_formulas": [{"formula": "Ce4AcN6", "space_group": "Cmcm", "share_of_atoms": 0.55, "formation_energy_eV_per_atom": -1.623, "structure_is_from": "Alexandria"}, {"formula": "Ac2NI3", "space_group": "P-1", "share_of_atoms": 0.4, "formation_energy_eV_per_atom": -1.838, "structure_is_by_analogy": true}, {"formula": "AcN2", "space_group": "C2/c", "share_of_atoms": 0.05, "formation_energy_eV_per_atom": -1.023, "structure_is_from": "Alexandria"}], "energy_above_that_mixture_meV_per_atom": -65}, "notes_on_the_results": {"notes": ["Through its 4 N and 3 I, Ce shares a face with 1 Ac, edges with 6 Ce and 3 Ac, and corners with 6 Ac. Through its 4 N and 3 I, Ac shares a face with 1 Ce, edges with 3 Ce and 6 Ac, and corners with 6 Ce.", "The relaxed crystal is itself among the listed phases, one from Alexandria.", "No moments survive from a start with parallel spins.", "The band gap is indirect, from a point near k = (0.02, 0.33, −0.49) to Γ. The least direct gap lies at a point near k = (0.36, 0.34, 0.31). Here k is in the reciprocal axes of the conventional cell."]}, "run_times": {"relaxation_and_ground_state": ["The learned potential PET-MAD, first guess at the structure, which DFT may not use (10 atoms): 23 s on 4 vCPUs (Intel Xeon).", "r²SCAN+rVV10 single point, 3 runs (10 atoms): from 46 s (32 k-points) to 1.9 min (36 k-points, spin-polarised) on 4 vCPUs (Intel Xeon), summing to 4.5 min.", "r²SCAN+rVV10 relaxation (10 atoms, 36 k-points, 7 steps): 85 s on 16 vCPUs (Intel Xeon).", "r²SCAN+rVV10 single point with band energies (10 atoms, 36 k-points, bands at 101 k-points): 46 s on 16 vCPUs (Intel Xeon).", "r²SCAN+rVV10 single point with band energies, 3 runs (10 atoms, 36 k-points): from 56 s (bands at 15 k-points) to 78 s (bands at 44 k-points) on 4 vCPUs (Intel Xeon), summing to 3.2 min.", "r²SCAN+rVV10+SOC single point with band energies (10 atoms, 32 k-points, bands at 16 k-points): 2.4 min on 16 vCPUs (Intel Xeon).", "Together these used 1.7 vCPU-hours."]}}